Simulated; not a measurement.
{"formula": "KPO3NH3", "space_group": "P2_1/c", "property": "surface energy and band edges", "of": {"face": "(0 1 1)", "termination": "O, with OH at 0.40 Å beneath it as cut"}, "method": {"name": "r²SCAN on a slab, with HSE06 for the band edges that are marked so", "program": "dft", "known_error": "In our tests on ten faces, ionisation energies were on average 0.4 eV off in HSE06 and 0.8 in r²SCAN, and up to 1.1 and 1.7 too low (MgO), and seven faces' affinities 0.3 and 0.4 eV off on average, and up to 0.9 and 1.2; the surface energy is untested."}, "notes": ["The band edges are the crystal's own, and leave out the face's states in the gap.", "The cut breaks 8.0 K–O (2.69 to 2.76 Å) bonds per nm², besides 2.7 H···O (1.76 Å) hydrogen bonds, for the two new faces together.", "The slab is bare and stoichiometric. A learned potential (PET-OMat) chose its cut and starting positions, from which r²SCAN relaxed it, with its middle held. A reconstruction may have been missed.", "The remaining notes are on the crystal's structure and ground state.", "The gap in r²SCAN is typically 20 to 30% too narrow, by our tests."], "caution": "Some of these results are doubtful; see the notes after them.", "values": {"surface_energy_J_per_m2": 0.31, "ionisation_energy_eV": 6.16, "electron_affinity_eV": 0.77, "ionisation_energy_hse06_eV": 6.98, "electron_affinity_hse06_eV": 0.47, "gap_at_face_eV": 4.4, "filled_surface_states_above_valence_top_eV": 0.72, "empty_surface_states_below_conduction_bottom_eV": 0.27, "tensile_surface_stress_averaged_over_directions_N_per_m": 0.1, "outer_atoms_move_out_from_slab_middle_A": {"O": -0.06}}, "structure": {"cell": {"a": 6.118, "b": 6.878, "c": 11.872, "beta": 120.42}, "sites": [["K", "4e", 0.0386, 0.0114, 0.2901], ["P", "4e", 0.34, 0.6588, 0.5889], ["O", "4e", 0.1406, 0.7041, 0.4491], ["O", "4e", 0.2698, 0.7155, 0.6896], ["O", "4e", 0.3908, 0.205, 0.8752], ["N", "4e", 0.3354, 0.103, 0.0901], ["H", "4e", 0.1613, 0.1514, 0.0755], ["H", "4e", 0.3566, 0.1525, 0.0133], ["H", "4e", 0.4798, 0.1638, 0.1763]], "relaxed_in": "r²SCAN", "starting_structure": "a calculated one from the Materials Project", "slab": {"atoms": 108, "thickness_A": 17.1, "surface_cell": {"a": 6.12, "b": 12.33, "gamma": 90.5}}}, "ground_state": {"method": "r²SCAN", "program": "dft", "energy_above_hull_meV_per_atom": 0, "magnetic_order": "none"}, "notes_on_the_results": {"notes": ["The lowest of the face's empty states lies only 1.04 eV under the vacuum level, and so may reach well outside the face.", "The remaining notes are on the crystal's structure and ground state.", "Learned potentials relaxed some other structures of this formula and put them higher, and DFT didn't calculate them, so one may still be lower."]}, "run_times": {"this_property": ["The learned potential PET-OMat, first guess at the structure, which DFT may not use (36 atoms): 13 s on 4 vCPUs (AMD EPYC).", "The learned potential PET-OMat, screening and relaxations of candidate slabs, 4 runs: from 2.4 min (at most 128 atoms, 1 face) to 15 min (at most 128 atoms, 12 faces) on 16 vCPUs (AMD EPYC), summing to 32 min.", "r²SCAN relaxation in a fixed cell, 6 runs (cell with vacuum): from 20 s (36 atoms, 9 k-points, 5 steps) to 46 s (108 atoms, 6 k-points, 7 steps) on 16 vCPUs (AMD EPYC), summing to 3.4 min.", "r²SCAN single point, 9 runs: from 7 s (36 atoms, 36 k-points) to 33 s (108 atoms, 8 k-points, cell with vacuum) on 16 vCPUs (AMD EPYC), summing to 2.9 min.", "r²SCAN single point, 3 runs (36 atoms): from 18 s (4 k-points, cell with vacuum) to 41 s (12 k-points, cell with vacuum) on 4 vCPUs (AMD EPYC), summing to 84 s.", "r²SCAN single point with band energies, 3 runs (cell with vacuum): from 37 s (72 atoms, 12 k-points, bands at 16 k-points) to 68 s (108 atoms, 8 k-points, bands at 17 k-points) on 16 vCPUs (AMD EPYC), summing to 2.6 min.", "r²SCAN single point with band energies, 2 runs (36 atoms, bands at 1 k-point): 15 s (12 k-points) and 15 s (18 k-points) on 4 vCPUs (AMD EPYC).", "HSE06 single point with band energies (36 atoms, 12 k-points, bands at 1 k-point): 17 s on 16 vCPUs (AMD EPYC).", "HSE06 single point, 3 runs (cell with vacuum): from 21 s (36 atoms, 4 k-points) to 47 s (72 atoms, 4 k-points) on 16 vCPUs (AMD EPYC), summing to 99 s.", "Together these used 12 vCPU-hours.", "These runs were for 3 cuts of its faces together."]}}